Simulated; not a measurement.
{"formula": "SrGe2", "space_group": "P-3m1", "property": "relaxed structure and ground state", "method": {"name": "vdW-DF-cx", "program": "VASP 6.6.1", "in_general": "The crystal is relaxed with density functional theory in VASP, a plane-wave PAW code, using vdW-DF-cx, a nonlocal van der Waals functional, with spin. DFT starts from a learned potential's guess (PET-MAD or PET-OMat) where that lies near the starting structure, and from the starting structure too where the guess goes far. A few collinear magnetic orders are tried wherever a moment survives, and the relaxation keeps the starting symmetry unless such an order lowers it. All this is at 0 K, for perfectly ordered crystals, without zero-point energy, spin–orbit coupling or a Hubbard U. VASP gives the energies, forces and stresses, and our own optimiser moves the atoms and the cell, with the stress corrected for the finite cutoff."}, "values": {"volume_Å3_per_atom": 24.84, "density_g_per_cm3": 5.19, "formation_energy_eV_per_atom": -0.57, "band_gap_eV": 0.0, "magnetic_order": "none"}, "structure": {"cell": {"a": 4.118, "c": 5.076}, "sites": [["Sr", "1a", 0, 0, 0], ["Ge", "2d", "1/3", "2/3", 0.4023]], "relaxed_in": "vdW-DF-cx", "starting_structure": "a measured one from the Crystallography Open Database", "before_relaxation": {"space_group": "P-3m1", "cell": {"a": 4.104, "c": 5.165}, "sites": [["Sr", "1a", 0, 0, 0], ["Ge", "2d", "1/3", "2/3", 0.406]]}}, "measured": ["Measured at an unlisted temperature: a = 4.104 Å and c = 5.165 Å (Zeitschrift für Naturforschung B 34, 524, 1979; COD 7221212). That crystal was made under high pressure. The relaxed volume is 1.1% smaller. In the measured cell, the relaxed fractional coordinates put every atom within 0.02 Å of its measured place."], "notes_on_the_results": {"notes": ["Relaxed SrGe₂: space group P-3m1, 3 atoms in the primitive cell, 24.84 Å³ per atom, 5.19 g/cm³", "Neighbours: Sr has 6 Ge at 3.13 Å [octahedron, angles 82 to 98°]. Ge has 3 Ge at 2.58 Å and 3 Sr at 3.13 Å.", "Formation energy: −0.570 eV per atom, from fcc Sr (space group Fm-3m) and Ge (space group Fd-3m).", "Magnetism: no moments survive from a start with parallel spins.", "Band gap (vdW-DF-cx): none, as the valence and conduction bands overlap, by at least 0.40 eV. The density of states at the Fermi level, averaged over about 0.1 eV, is 0.13 per eV per atom."]}, "run_times": {"this_calculation": ["VASP, vdW-DF-cx single point (3 atoms, 72 k-points, spin-polarised, light settings): 24 s on 16 vCPUs (AMD EPYC).", "The learned potential PET-OMat, finite-difference Hessian to precondition DFT's relaxation, 3 runs (3 atoms): 8 to 11 s each on 4 vCPUs (Intel Xeon), summing to 28 s.", "VASP, vdW-DF-cx relaxation, 3 runs (3 atoms): from 56 s (288 k-points, 4 steps) to 2.9 min (1,764 k-points, 3 steps) on 16 vCPUs, summing to 5.0 min.", "VASP, vdW-DF-cx single point with band energies (3 atoms, 800 k-points, bands at 848 k-points): 2.2 min on 16 vCPUs (AMD EPYC).", "Together these used 2.1 vCPU-hours."]}}